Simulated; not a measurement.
{"formula": "CdO", "space_group": "Fm-3m", "property": "relaxed structure and ground state", "method": {"name": "B3LYP", "program": "dft", "in_general": "The crystal is relaxed with density functional theory in a plane-wave PAW code, using B3LYP, a hybrid functional that was fitted to molecules, with a fifth of exact exchange, with spin. DFT starts from a learned potential's guess (PET-MAD or PET-OMat) where that lies near the starting structure, and from the starting structure too where the guess goes far. A few collinear magnetic orders are tried wherever a moment survives, and the relaxation keeps the starting symmetry unless such an order lowers it. All this is at 0 K, for perfectly ordered crystals, without zero-point energy, spin–orbit coupling, a Hubbard U or long-range dispersion forces. Here r²SCAN relaxes each crystal first and searches its magnetic orders. B3LYP then relaxes it again on a coarser k-mesh, and its energy is corrected to the usual mesh by the change that r²SCAN shows between the two. In HSE06, where we tested it, that leaves an error of about 2 meV per atom in an insulator, and up to 20 in a metal. Where both functionals give a crystal no moments and a gap of over 0.15 eV, and r²SCAN shows that the coarser mesh displaces its structure, that is corrected in the same way."}, "structure": {"cell": {"a": 4.763}, "sites": [["Cd", "4a", 0, 0, 0], ["O", "4b", 0.5, 0.5, 0.5]], "relaxed_in": "B3LYP", "starting_structure": "a measured one from the Crystallography Open Database", "before_relaxation": {"space_group": "Fm-3m", "cell": {"a": 4.696}, "sites": [["Cd", "4a", 0, 0, 0], ["O", "4b", 0.5, 0.5, 0.5]]}}, "values": {"volume_Å3_per_atom": 13.51, "density_g_per_cm3": 7.89, "formation_energy_eV_per_atom": -1.103, "band_gap_eV": 1.17, "least_direct_gap_eV": 2.36, "magnetic_order": "none"}, "measured": ["Measured at an unlisted temperature: a = 4.696 Å (Zhang, Physics and Chemistry of Minerals, 1999; COD 9006671). The relaxed volume is 4.3% larger."], "notes_on_the_results": {"notes": ["Relaxed CdO: space group Fm-3m, 2 atoms in the primitive cell, 13.51 Å³ per atom, 7.89 g/cm³", "Neighbours: Cd has 6 O at 2.38 Å [CdO₆ octahedron]. O has 6 Cd at 2.38 Å. The shortest Cd–Cd distance is 3.37 Å.", "Formation energy: −1.103 eV per atom, from hcp Cd (space group P6_3/mmc) and O₂ molecules.", "Magnetism: no moments. No lower state with moments came from a search in r²SCAN.", "B3LYP began from r²SCAN's result, and ran on a coarser k-mesh. r²SCAN makes this crystal a metal, unlike B3LYP, so it can't correct the energy for that mesh, which may leave it off by up to about 20 meV per atom.", "r²SCAN had relaxed the crystal to 13.03 Å³ per atom.", "Band gap (B3LYP): 1.17 eV, indirect, from L to Γ. The least direct gap is 2.36 eV, at Γ. On this structure r²SCAN has no gap."]}, "run_times": {"this_calculation": ["r²SCAN single point, 7 runs (2 atoms): from 1 s (7×7×7 k-mesh, spin-polarised) to 2 s (20×20×20 k-mesh) on 4 vCPUs, summing to 9 s.", "r²SCAN relaxation, 2 runs (2 atoms, 3 steps): 2 s (9×9×9 k-mesh) and 5 s (20×20×20 k-mesh) on 4 vCPUs (Intel Xeon).", "B3LYP relaxation (2 atoms, 12×12×12 k-mesh, 4 steps): 74 s on 16 vCPUs (Intel Xeon).", "r²SCAN single point with band energies, 3 runs (2 atoms, 12×12×12 k-mesh): from 2 s (bands at 5 k-points) to 6 s (bands at 256 k-points) on 4 vCPUs (Intel Xeon), summing to 12 s.", "B3LYP single point (2 atoms, 8×8×8 k-mesh): 4 s on 16 vCPUs (Intel Xeon).", "Together these used 23 vCPU-minutes."]}}